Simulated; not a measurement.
{"formula": "Sc3CuN", "space_group": "Cmcm", "property": "orbital make-up of the electronic states", "method": {"name": "r²SCAN, with Löwdin's projections of the states", "program": "our DFT code", "known_error": "In our tests on 61 crystals, our DFT code and VASP agreed within 0.05 eV on a centre and 1 point on a share nine times in ten, but another choice of orbitals often changes a share by 10 to 60% of itself, and typically moves a centre by 0.1 eV, or by 0.3 for an early metal's d and 0.7 for a metal's p."}, "notes": ["Our DFT code projects the states on free atoms' orbitals, made orthogonal by Löwdin's method, and our own script averages over energy, so counts and shares are approximate.", "A shell's centre is the mean energy of the middle 80% of its filled states, over all its element's atoms, and its marks are the means around their 10% and 90% points. Its count includes its share of the bonds, so a formally empty shell has one too.", "What a shell has below the lowest energy that is counted, as in the 2s bands of N, O and F, is left out, so its count can be short.", "Energies are from the Fermi level, and states are counted down to −12 eV. A shell may have gaps between its marks, so its centre is a mean and needn't be a level. Weight in a distant band can pull a mark far out, and the centre too.", "Densities of states are of both spins, and are converged to about 5%, except beside narrow peaks and in dips. Those at the Fermi level are averaged over about 0.1 eV, so beside a steep edge they take in its tail.", "The rest of the states lies in shells that aren't named, such as most elements' outer s, or in no orbital, as between the atoms. Most metals' empty p shells aren't projected on, so their neighbours' counts and shares take in part of that weight.", "The d shell of Sc is wide enough to take in part of the neighbours' states, so its weight in the filled states and at the Fermi level can be too high."], "caution": "The crystal's structure or ground state is in some doubt; see the notes after the results.", "values": {"filled_shells": {"Sc 3d": {"electrons_per_atom": 1.8, "centre_eV": -1.88, "lower_mark_eV": -4.4, "upper_mark_eV": -0.2}, "Cu 3d": {"electrons_per_atom": 9.7, "centre_eV": -3.24, "lower_mark_eV": -3.5, "upper_mark_eV": -2.9}, "N 2p": {"electrons_per_atom": 4.3, "centre_eV": -3.97, "lower_mark_eV": -4.9, "upper_mark_eV": -2.7}}, "states_at_the_fermi_level_per_eV_per_atom": 0.49, "mean_states_per_eV_per_atom_in_ranges_from_the_fermi_level": {"−1.5 to 0 eV": 0.6, "−0.3 to 0 eV": 0.62, "0 to 0.3 eV": 0.48, "0 to 1.5 eV": 0.7}, "shares_at_the_fermi_level_percent": {"Sc 3d": 77, "Cu 3d": 3, "N 2p": 2, "the rest": 19}, "states_at_the_fermi_level_per_eV_per_atom_of_its_element": {"Sc 3d": 0.63, "Cu 3d": 0.069, "N 2p": 0.039}}, "structure": {"cell": {"a": 3.245, "b": 11.557, "c": 8.709}, "sites": [["Sc", "4c", 0, 0.0569, 0.25], ["Sc", "8f", 0, 0.3748, 0.0574], ["Cu", "4c", 0, 0.7473, 0.25], ["N", "4a", 0, 0, 0]], "relaxed_in": "r²SCAN", "starting_structure": "a calculated one from the Open Quantum Materials Database"}, "ground_state": {"method": "r²SCAN", "program": "our DFT code", "energy_above_hull_meV_per_atom": 67, "magnetic_order": "ferromagnetic", "kind_of_order_is_decided_in_this_method": false}, "notes_on_the_results": {"notes": ["Within 1.5 eV of the Fermi level the density of states, per eV and atom and averaged over about 0.1 eV, is highest (0.92) at +0.50 eV. Within 1.5 eV of the Fermi level it is lowest (0.25) at the lower end of that range.", "The remaining notes are on the crystal's structure and ground state.", "Another structure of this formula, one from OQMD in space group Imma, lies 66 meV per atom below the crystal.", "The magnetic order is undecided, since the lowest states are too close to rank with confidence. DFT often gives a metal weak moments that the real one lacks, so this one's may not be real."]}, "run_times": {"this_property": ["Our DFT code, r²SCAN single point with density of states (10 atoms, 484 k-points, 3,528-point k-mesh for the density of states, spin-polarised): 3.0 min on 16 vCPUs (Intel Xeon)."]}}